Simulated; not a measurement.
{"formula": "Hf2MoO6", "space_group": "P-1", "property": "infrared spectrum", "method": {"name": "r²SCAN+U (U = 2.7 eV on Mo), from the harmonic vibrations at Γ and the Born charges, with those charges from Berry phases, and with the electronic permittivity in HSE06", "program": "dft", "known_error": "In our tests of r²SCAN on 200 measured infrared and Raman lines of 41 crystals, half of the frequencies were within 1.6% and nine in ten within 7%, soft ones worst, but no intensity was compared with a measurement; none of those tests was on a magnet."}, "notes": ["By symmetry, the optical modes are 12Ag, seen in Raman spectra alone; and 12Au, seen in infrared spectra alone.", "Only a few kinds of bond are examined in naming a mode's motion, so it may also stretch others.", "The lines are at their harmonic, transverse frequencies. Stability away from Γ wasn't calculated. Intensities are areas, averaged over directions and for a mole of the formula as it's written. A relative one has the largest as 100, and is null where symmetry forbids the line. Only the main shares of the kinetic energy are given.", "The values leave out spin–orbit coupling.", "The remaining notes are on the crystal's structure and ground state.", "The gap in r²SCAN+U may be too narrow, but a U on Mo or W can also open a gap in a crystal that is really a metal.", "r²SCAN+U can choose the wrong magnetic order, or give one to a crystal that really has none."], "caution": "Some of these results are doubtful; see the notes after them.", "structure": {"cell": {"a": 3.314, "b": 4.043, "c": 7.915, "alpha": 75.58, "beta": 78.78, "gamma": 89.8}, "sites": [["Hf", "2i", 0.3222, 0.328, 0.3442], ["Mo", "1a", 0, 0, 0], ["O", "2i", 0.1175, 0.7941, 0.7888], ["O", "2i", 0.266, 0.7556, 0.4641], ["O", "2i", 0.4236, 0.7302, 0.1182]], "relaxed_in": "r²SCAN+U (U = 2.7 eV on Mo)", "starting_structure": "a calculated one from the Alexandria database"}, "values": {"infrared_active_lines": 12, "strongest_line_cm-1": 402, "its_intensity_km_per_mol": 2108, "total_intensity_km_per_mol": 10476, "highest_polar_longitudinal_frequency_cm-1": 786, "lines": [{"frequency_cm-1": 121, "symmetry": "Ag", "relative_intensity": null, "raman_active": true, "kinetic_energy": "Hf 97%"}, {"frequency_cm-1": 131, "symmetry": "Au", "relative_intensity": 2, "raman_active": false, "kinetic_energy": "Mo 66%, Hf 22%"}, {"frequency_cm-1": 141, "symmetry": "Ag", "relative_intensity": null, "raman_active": true, "kinetic_energy": "Hf 95%"}, {"frequency_cm-1": 181, "symmetry": "Au", "relative_intensity": 5, "raman_active": false, "kinetic_energy": "Mo 43%, O 33%, Hf 25%"}, {"frequency_cm-1": 214, "symmetry": "Ag", "relative_intensity": null, "raman_active": true, "kinetic_energy": "Hf 86%"}, {"frequency_cm-1": 239, "symmetry": "Ag", "relative_intensity": null, "raman_active": true, "kinetic_energy": "O 87%"}, {"frequency_cm-1": 266, "symmetry": "Au", "relative_intensity": 30, "raman_active": false, "kinetic_energy": "Mo 41%, Hf 32%, O 28%"}, {"frequency_cm-1": 280, "symmetry": "Au", "relative_intensity": 52, "raman_active": false, "kinetic_energy": "O 70%, Mo 29%"}, {"frequency_cm-1": 303, "symmetry": "Au", "relative_intensity": 61, "raman_active": false, "kinetic_energy": "O 57%, Mo 41%"}, {"frequency_cm-1": 327, "symmetry": "Au", "relative_intensity": 55, "raman_active": false, "kinetic_energy": "O 90%", "motion": "stretches Hf–O"}, {"frequency_cm-1": 343, "symmetry": "Au", "relative_intensity": 70, "raman_active": false, "kinetic_energy": "O 91%", "motion": "stretches Hf–O"}, {"frequency_cm-1": 359, "symmetry": "Ag", "relative_intensity": null, "raman_active": true, "kinetic_energy": "O 99%"}, {"frequency_cm-1": 402, "symmetry": "Au", "relative_intensity": 100, "raman_active": false, "kinetic_energy": "O 83%", "motion": "stretches Mo–O"}, {"frequency_cm-1": 453, "symmetry": "Ag", "relative_intensity": null, "raman_active": true, "kinetic_energy": "O 97%", "motion": "stretches Hf–O"}, {"frequency_cm-1": 461, "symmetry": "Ag", "relative_intensity": null, "raman_active": true, "kinetic_energy": "O 98%"}, {"frequency_cm-1": 474, "symmetry": "Au", "relative_intensity": 55, "raman_active": false, "kinetic_energy": "O 97%"}, {"frequency_cm-1": 487, "symmetry": "Ag", "relative_intensity": null, "raman_active": true, "kinetic_energy": "O 100%", "motion": "stretches Hf–O"}, {"frequency_cm-1": 528, "symmetry": "Au", "relative_intensity": 29, "raman_active": false, "kinetic_energy": "O 96%", "motion": "stretches Hf–O"}, {"frequency_cm-1": 544, "symmetry": "Au", "relative_intensity": 23, "raman_active": false, "kinetic_energy": "O 96%", "motion": "stretches Hf–O"}, {"frequency_cm-1": 545, "symmetry": "Ag", "relative_intensity": null, "raman_active": true, "kinetic_energy": "O 99%"}, {"frequency_cm-1": 576, "symmetry": "Ag", "relative_intensity": null, "raman_active": true, "kinetic_energy": "O 100%", "motion": "stretches Hf–O"}, {"frequency_cm-1": 615, "symmetry": "Ag", "relative_intensity": null, "raman_active": true, "kinetic_energy": "O 100%", "motion": "stretches Hf–O"}, {"frequency_cm-1": 708, "symmetry": "Au", "relative_intensity": 16, "raman_active": false, "kinetic_energy": "O 95%", "motion": "stretches Hf–O and Mo–O"}, {"frequency_cm-1": 783, "symmetry": "Ag", "relative_intensity": null, "raman_active": true, "kinetic_energy": "O 98%", "motion": "stretches Hf–O and Mo–O"}]}, "ground_state": {"method": "r²SCAN+U", "program": "dft", "energy_above_hull_meV_per_atom": 76, "magnetic_order": "ferromagnetic", "kind_of_order_is_decided_in_this_method": false}, "notes_on_the_results": {"notes": ["The field's k-mesh was a little too coarse. So HSE06's response is corrected by half of the change that PBEsol+U shows from that mesh to a converged one, since HSE06's electronic permittivity changed by about that share in our tests. Uncorrected, the mean electronic permittivity is 5.32. In our tests HSE06's electronic permittivity was 5% below the measured one in MnO, and 7 to 25% below PBEsol+U's in four oxides.", "The Born charges, as means over directions and each element's atoms, are 5.35 for Hf, 5.17 for Mo and −2.64 for O. A line's dipole needn't follow from the mean Born charges, since their principal values run from 3.10 to 6.74 for Mo and from −4.09 to −1.13 for O.", "The remaining notes are on the crystal's structure and ground state.", "The magnetic order is undecided, since the lowest states are too close to rank with confidence.", "The gap depends on the order: in r²SCAN+U and on the same k-points, another state, with opposed spins and no net moment, has a gap that is 0.16 eV wider.", "A U works against bonds between atoms of Mo or W, and favours moments in their place: in our tests with r²SCAN, it removed the pairs of MoO₂'s measured structure, and took the real La₂Mo₂O₇ from 9 to 67 meV per atom above the hull. Here such atoms have moments and lie near enough to bond, so those moments, the structure and any gap may be false, and the crystal may seem more stable than it is."]}, "run_times": {"this_property": ["r²SCAN+U finite-difference Γ-point phonons with their ground state (9 atoms, 144 k-points, spin-polarised): 7.2 min on 16 vCPUs (AMD EPYC).", "r²SCAN+U single point with Berry-phase polarisation, 28 runs (9 atoms, 252 k-points, spin-polarised): 38 to 84 s each on 16 vCPUs (AMD EPYC), summing to 25 min.", "HSE06 single point (9 atoms, 48 k-points, spin-polarised): 93 s on 16 vCPUs (AMD EPYC).", "HSE06 DFPT permittivity and Born charges with their ground state (9 atoms, 48 k-points, spin-polarised): 14 min on 16 vCPUs (AMD EPYC).", "PBEsol+U single point, 4 runs (9 atoms, spin-polarised): from 8 s (48 k-points, light settings) to 14 s (108 k-points) on 4 vCPUs (AMD EPYC), summing to 44 s.", "PBEsol+U single point (9 atoms, 384 k-points, spin-polarised): 17 s on 16 vCPUs (AMD EPYC).", "PBEsol+U search for the lowest filling of the orbitals, 2 runs (9 atoms, 32 k-points, spin-polarised, light settings): 7 to 25 s each on 4 vCPUs (AMD EPYC).", "PBEsol+U single point with band energies, 3 runs (9 atoms, 384 k-points, spin-polarised): from 13 s (bands at 15 k-points) to 20 s (bands at 326 k-points) on 16 vCPUs (AMD EPYC), summing to 52 s.", "PBEsol+U DFPT permittivity and Born charges with their ground state, 2 runs (9 atoms, spin-polarised): 47 s (48 k-points) and 2.4 min (144 k-points, 192-point k-mesh for the field's response in a reduced basis, 336-point k-mesh for the sum of the electric susceptibility) on 16 vCPUs (AMD EPYC).", "Together these used 14 vCPU-hours."]}}